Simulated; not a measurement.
{"fragment": "CH3CHCH2", "formula": "C3H6", "face": "tetragonal MoSi₂(112)", "about": "Part of a network of reactions for the thermal atomic layer deposition of MoSi2 on itself. The slab was cut from the crystal at rev-vdW-DF2's lattice (a = 3.215, c = 7.867 Å), and is 8.3 Å thick, with its lowest 57% of atoms held and Si outermost. In rev-vdW-DF2 it had the lowest surface energy of 19 endings of 9 low-index faces that aren't polar, each in its smallest cell, at chemical potentials midway between those of the film's equilibria with its two neighbouring solids. In rev-vdW-DF2's tests of this slab with Cl, CO and an adatom, a finer k-mesh than the energies' moved an energy of adsorption by up to 0.02 eV (1.8%), a wider cell (where the site was the same) by 0.03 eV (2.3%), and more held layers by 0.09 eV (7.4%), where the percentages are of those energies' mean size. Its outer atoms shift off their symmetric places, in patterns that lie within 0.02 eV a cell of one another. The film is taken to be this form of the crystal, though it may grow in another, or be amorphous.", "method": "Plane-wave PAW DFT. rev-vdW-DF2 made the structures and vibrations, from starts that learned potentials proposed, and r²SCAN+rVV10, optB88-vdW and RPBE are single points on those structures. optB88-vdW is close kin to rev-vdW-DF2, so their agreement shows little, and RPBE has no dispersion, so it binds large fragments too weakly. A star marks what is adsorbed. Each fragment is alone in its cell on a clean face, where a film that grows is crowded and rough. Energies are electronic, with no zero-point energy unless they say so. The slab is Mo24Si60, with its lowest 48 atoms held, in a cell of 1.24 nm² by 25 Å, with a dipole correction. Its k-mesh is 2×2 shifted for structures and 3×3 for energies, which are extrapolated from a Gaussian smearing of 0.2 eV. Each energy had a search for lower electronic states. rev-vdW-DF2's also tested for a magnet, and the other methods have spin only where it found one. Free molecules and solids were relaxed in rev-vdW-DF2 too, in cells and meshes of their own, and each method has one cutoff for them and the slab. Atoms count as bonded within 1.22 times the sum of their covalent radii plus 0.1 Å, and hollows of different stacking aren't told apart. Wavenumbers are with the slab held still, so by the reduced mass the stretch of a bond to one of its atoms is too low, by up to about half where that atom is much the lighter.", "search": "The learned potential PET-MAD relaxed 48 starts, which were made by docking it at random sites. It then tried 32 changes to the lowest. Another learned potential relaxed 96 more starts. DFT relaxed 5 of the proposed structures.", "known_errors": ["Against 9 binding energies of H, O and small molecules on Ru, Rh and Ir, derived from measurements, the mean absolute error was 0.33 eV (29% of the mean size) in rev-vdW-DF2, 0.49 (43%) in r²SCAN+rVV10, 0.33 (29%) in optB88-vdW and 0.29 (25%) in RPBE. In rev-vdW-DF2, all of them were too strong. RPBE's error is mostly that of NH₃ and two alkanes, which it binds too weakly or not at all. In rev-vdW-DF2, 7 differences between them of over 0.2 eV (0.61 on average) were 25% off, and 100% had the right sign. So rev-vdW-DF2 missed our pass mark (0.2 eV and 25%, with differences under 50% off and 85% right in sign). Trends between faces are barely tested. No measured case had a halogen, a precursor or a large ligand, or was on Mo or a compound.", "A random 75 early fragments were searched again, about three times as hard and from another seed. In rev-vdW-DF2 that found a state over 0.1 eV lower (3% of a mean formation energy) in 6 of them, by at most 0.8 eV. The larger ones among them had had about 50 to 65 starts on PET-MAD, where later ones have 112."], "adsorption_energy_eV": {"reaction": "CH3CHCH2(g) → CH3CHCH2*", "rev-vdW-DF2": -1.26, "r²SCAN+rVV10": -1.45, "optB88-vdW": -1.26, "RPBE": -0.51, "range": "0.94 eV, 84% of their mean size (0.19 eV without RPBE)", "signs": "agree"}, "formation_energy_eV": {"reaction": "3 CH4(g) → CH3CHCH2* + 3 H2(g)", "rev-vdW-DF2": 1.57, "r²SCAN+rVV10": 1.72, "optB88-vdW": 1.54, "RPBE": 2.53, "range": "0.99 eV, 54% of their mean size (0.18 eV without RPBE)", "signs": "agree"}, "desorption": {"about": "Whole, by detailed balance with an ideal gas, assuming that every collision sticks with no barrier, on 15 sites a nm². It may react sooner. The adsorbate's atoms vibrate harmonically on a rigid slab, with imaginary modes and those under 50 cm⁻¹ raised to that, which understates the entropy of what is loosely bound.", "°C": [200, 300, 400], "rev-vdW-DF2_zero_point_change_on_adsorbing_eV": 0.05, "free_energy_of_adsorption_at_10_Pa_eV": {"rev-vdW-DF2": [0.1, 0.37, 0.65], "r²SCAN+rVV10": [-0.09, 0.19, 0.46], "optB88-vdW": [0.1, 0.38, 0.65]}, "log10_rate_constant_per_s": {"rev-vdW-DF2": [5.1, 7.3, 8.9], "r²SCAN+rVV10": [3.2, 5.7, 7.5], "optB88-vdW": [5.2, 7.4, 8.9], "range": [2.0, 1.7, 1.4]}, "unbound_at_this_structure_or_too_weakly_bound_for_a_rate_in": ["RPBE"]}, "in_rev-vdW-DF2": {"bonded": "C to 1 Si (×2)", "bonds_to_the_slab_Å": {"C1–Si(s)": [1.97], "C4–Si(s)": [1.92]}, "own_bonds_Å": {"C1–H2": 1.11, "C1–H3": 1.1, "C1–C4": 1.54, "C4–H5": 1.1, "C4–C6": 1.53, "C6–H7": 1.1, "C6–H8": 1.1, "C6–H9": 1.1}, "bader_charge_e": -1.15, "bader_charges_e": {"C1": -0.6, "H2": 0.02, "H3": 0.01, "C4": -0.59, "H5": 0.01, "C6": 0.03, "H7": -0.01, "H8": -0.01, "H9": -0.01}, "work_function_eV": {"clean": 4.58, "with_it": 4.32}, "largest_move_of_a_slab_atom_Å": 0.57, "wavenumbers_cm-1": "73 128 158 241 265 345 460 569 659 867 938 995 1031 1048 1123 1184 1266 1355 1368 1433 1440 2907 2917 2929 2974 2977 2989", "poses_and_their_eV_above_it_on_the_structures_mesh": [["C to 1 Si (×2)", 0.0], ["C to 1 Si (×2)", 0.1], ["C to 1 Si (×2)", 0.16]], "structure_Å": "C1 0.00 0.00 1.41; H2 -0.85 -0.15 2.10; H3 0.26 1.07 1.43; C4 1.21 -0.87 1.80; H5 0.85 -1.83 2.20; C6 2.13 -0.19 2.81; H7 2.55 0.74 2.38; H8 1.59 0.07 3.73; H9 2.98 -0.84 3.08; Si(s) -0.78 -0.44 -0.35; Si(s) 1.99 -1.29 0.10"}, "run_times": ["a search for a fragment's poses with the learned potential PET-MAD (93 atoms): 287 s on 16 vCPUs (AMD EPYC).", "relaxations with a learned potential, and not DFT (93 atoms): 16 s on one shared H100.", "rev-vdW-DF2 relaxation of a slab, 6 runs (84 to 93 atoms): 23 to 218 s each on 16 vCPUs (AMD EPYC).", "rev-vdW-DF2 single point on a slab, with a search for lower electronic states, 3 runs (84 to 93 atoms): 16 to 401 s each on 16 vCPUs (AMD EPYC).", "r²SCAN+rVV10 single point on a slab, with a search for lower electronic states, 2 runs (84 to 93 atoms): 92 to 143 s each on 16 vCPUs (AMD EPYC).", "optB88-vdW single point on a slab, with a search for lower electronic states, 2 runs (84 to 93 atoms): 29 to 56 s each on 16 vCPUs (AMD EPYC).", "RPBE single point on a slab, with a search for lower electronic states, 2 runs (84 to 93 atoms): 37 to 41 s each on 16 vCPUs (AMD EPYC).", "rev-vdW-DF2 force constants of an adsorbate by finite differences in the DFT code, 2 runs (93 atoms): 354 to 415 s each on 16 vCPUs (AMD EPYC)."]}